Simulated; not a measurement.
{"formula": "BaInTaO5", "space_group": "C2/c", "property": "band gap under pressure", "method": {"name": "r²SCAN, from cells of slightly less and more volume with the shape and atoms relaxed, at 0 K", "program": "dft", "known_error": "In our tests of r²SCAN on nine mostly stiff crystals without moments, the gap's dE/d ln V was on average 1.0 eV from the measured one and its dE/dP 7 meV per GPa, though a soft crystal's error per GPa can be many times that."}, "notes": ["The slopes leave out spin–orbit coupling, which can change them.", "The remaining notes are on the crystal's structure and ground state.", "In a wide-gap oxide of Ti, V, Nb, Ta, Mo or W, the gap in r²SCAN is typically 0 to 15% below the measured edge of absorption, by our tests."], "caution": "Some of these results are doubtful; see the notes after them.", "values": {"gap_slope_with_pressure_meV_per_GPa": 67.3, "gap_slope_with_log_volume_eV": -5.64, "least_direct_gap_slope_with_log_volume_eV": -5.52, "hydrostatic_bulk_modulus_GPa": 83.8}, "structure": {"cell": {"a": 7.218, "b": 9.798, "c": 7.71, "beta": 113.15}, "sites": [["Ba", "4e", 0, 0.3272, 0.25], ["In", "4e", 0, 0.691, 0.25], ["Ta", "4a", 0, 0, 0], ["O", "4e", 0, 0.0471, 0.25], ["O", "8f", 0.0939, 0.1907, 0.5827], ["O", "8f", 0.2143, 0.4416, 0.9186]], "relaxed_in": "r²SCAN", "starting_structure": "a guess, made by putting other elements into a known structure and scaling its cell"}, "ground_state": {"method": "r²SCAN", "program": "dft", "energy_above_hull_meV_per_atom": 96, "band_gap_eV": 3.23, "band_gap_with_spin_orbit_eV": 3.23, "magnetic_order": "none"}, "notes_on_the_results": {"notes": ["With 2% less and more volume (steps of 0.02 in ln V), and the shape and atoms relaxed, the pressure changes by +1.66 and −1.69 GPa, which is a bulk modulus of 83.8 GPa. Each 1% of volume changes a by 0.84%, b by 0.17% and c by 0.38%, and the angles too.", "The r²SCAN gap changes by +110 meV when squeezed and by −116 meV when stretched, so dE/d ln V is −5.64 eV and dE/dP is 67.3 meV per GPa.", "The least direct gap changes by +109 meV when squeezed and by −112 meV when stretched, so its dE/d ln V is −5.52 eV and its dE/dP is 65.9 meV per GPa.", "In this method a strain lowers the structure's energy, so it is mechanically unstable, and these results are for it with its symmetry kept."]}, "run_times": {"this_property": ["r²SCAN relaxation in a fixed cell, 7 runs (16 atoms, 180 k-points): from 14 s (3 steps) to 21 s (5 steps) on 16 vCPUs (AMD EPYC), summing to 2.1 min.", "r²SCAN single point with band energies, 3 runs (16 atoms): from 6 s (45 k-points, bands at 57 k-points) to 8 s (36 k-points, bands at 58 k-points) on 16 vCPUs (AMD EPYC), summing to 22 s.", "Together these used 39 vCPU-minutes."]}}